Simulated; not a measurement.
{"step": "SiN(CH3)2* → N(CH3)2* + Si*", "face": "TaSi₂(10-12)", "about": "Part of a network of reactions for the thermal atomic layer deposition of TaSi2 on itself. The slab was cut from the crystal at rev-vdW-DF2's lattice (a = 4.800, c = 6.586 Å), and is 7.6 Å thick, with its lowest 52% of atoms held and Si outermost. In rev-vdW-DF2 it had the lowest surface energy of 24 endings of 6 low-index faces that aren't polar, each in its smallest cell, at chemical potentials midway between those of the film's equilibria with its two neighbouring solids. In rev-vdW-DF2's tests of this slab with Cl, CO and an adatom, a finer k-mesh than the energies' moved an energy of adsorption by up to 0.009 eV (0.6%), a wider cell (where the site was the same) by 0.01 eV (0.7%), and more held layers by 0.06 eV (3.8%), where the percentages are of those energies' mean size.", "method": "Plane-wave PAW DFT in our DFT code. rev-vdW-DF2 made the structures and vibrations, from starts that learned potentials proposed, and r²SCAN+rVV10, optB88-vdW and RPBE are single points on those structures. optB88-vdW is close kin to rev-vdW-DF2, so their agreement shows little, and RPBE has no dispersion, so it binds large fragments too weakly. A star marks what is adsorbed. Each fragment is alone in its cell on a clean face, where a film that grows is crowded and rough. Energies are electronic, with no zero-point energy unless they say so. The slab is Ta27Si60, with its lowest 45 atoms held, in a cell of 1.53 nm² by 25 Å, with a dipole correction. Its k-mesh is 2×2 shifted for structures and 3×3 shifted for energies, which are extrapolated from a Gaussian smearing of 0.2 eV. Each energy had a search for lower electronic states. rev-vdW-DF2's also tested for a magnet, and the other methods have spin only where it found one. Wavenumbers are with the slab held still, so by the reduced mass the stretch of a bond to one of its atoms is too low, by up to about half where that atom is much the lighter. Reactants and products are each at their lowest found, and apart, from runs that aren't among those timed here. Atoms count as bonded within 1.22 times the sum of their covalent radii plus 0.1 Å, and hollows of different stacking aren't told apart.", "search": "The learned potential PET-MAD began 18 scans and 40 guesses with the bonds half made, and refined the lowest, which it also tried at 24 other places. Another learned potential climbed from 32 copies of the lowest tops. DFT tried 2 of the lowest paths, and a lower one may exist. Moves between sites and conformers are taken to be faster than the step. One calculator jumped between all these structures, which is the likely cause of any warning on its trajectory's energy.", "known_errors": ["Against 15 barriers of small molecules on Ru, Rh, Ir and NiAl, derived from measurements (three are those of functionals that match molecular beams, one of them RPBE), the mean absolute error was 0.41 eV (46% of the mean size) in rev-vdW-DF2, 0.50 (55%) in r²SCAN+rVV10, 0.35 (39%) in optB88-vdW and 0.16 (18%) in RPBE. On average rev-vdW-DF2 put the 7 from the gas 0.56 eV (77%) too low, the 5 splittings on the surface 0.29 eV (31%) too low and the 3 recombinations 0.28 eV (22%) too high. In rev-vdW-DF2, 29 differences between them of over 0.2 eV (0.87 on average) were 58% off, and 86% had the right sign. So rev-vdW-DF2 missed our pass mark (0.2 eV and 25%, with differences under 50% off and 85% right in sign). RPBE met it. Trends between faces are barely tested. No measured case had a halogen, a precursor or a large ligand, or was on Mo or a silicide.", "A random 162 steps were searched again on PET-MAD alone, about three times as hard and from another seed. In rev-vdW-DF2 its top was over 0.1 eV lower (about 14% of a typical barrier) in 24, and that much higher in 11. Only 10 of the lower ones were converged saddles that lead to the products, and those were at most 0.5 eV lower.", "As a test of the program alone, VASP made r²SCAN+rVV10 single points on the same structures for 1099 steps of smaller fragments without spin. Its barriers differed from our DFT code's by a mean 0.004 eV (0.6% of their mean size), and by at most 0.03."], "outcome": "The top is a saddle that was converged on DFT's forces, with a negative curvature along its mode. DFT relaxations from its two sides gave the structures before and after it. Those could stop at 0.05 eV/Å, so either may be a shelf and no true minimum.", "top_above_the_reactants_eV": {"rev-vdW-DF2": 0.76, "r²SCAN+rVV10": 0.91, "optB88-vdW": 0.75, "RPBE": 0.96, "range": "0.21 eV, 25% of their mean size (0.16 eV without RPBE)"}, "reaction_energy_eV": {"rev-vdW-DF2": -0.21, "r²SCAN+rVV10": -0.21, "optB88-vdW": -0.28, "RPBE": 0.04, "range": "0.32 eV, 173% of their mean size (0.07 eV without RPBE)", "signs": "differ, but only by RPBE's"}, "rates": {"about": "By transition-state theory, at kT/h over the highest in free energy of the top and the two sides, with no tunnelling, diffusion or count of equivalent paths. Where two fragments meet, a constant is per site, and is to be multiplied by both coverages. The adsorbate's atoms vibrate harmonically on a rigid slab, with imaginary modes and those under 50 cm⁻¹ raised to that, which understates the entropy of what is loosely bound.", "°C": [200, 300, 400], "forward": {"rev-vdW-DF2_zero_point_change_to_the_top_eV": -0.04, "rev-vdW-DF2_prefactor_over_the_top_at_300_°C_per_s": "1.8e+12", "log10_rate_constant_per_s": {"rev-vdW-DF2": [4.5, 5.9, 6.9], "r²SCAN+rVV10": [2.9, 4.6, 5.8], "optB88-vdW": [4.6, 6.0, 6.9], "RPBE": [2.4, 4.2, 5.4], "range": [2.2, 1.8, 1.5], "range_without_RPBE": [1.7, 1.4, 1.1]}}, "backward": {"rev-vdW-DF2_zero_point_change_to_the_top_eV": -0.06, "rev-vdW-DF2_prefactor_over_the_top_at_300_°C_per_s": "7.0e+13", "log10_rate_constant_per_s": {"rev-vdW-DF2": [4.0, 5.8, 7.1], "r²SCAN+rVV10": [2.5, 4.6, 6.0], "optB88-vdW": [3.4, 5.3, 6.6], "RPBE": [4.7, 6.4, 7.5], "range": [2.2, 1.8, 1.5], "range_without_RPBE": [1.5, 1.2, 1.1]}}}, "in_rev-vdW-DF2": {"apart": {"SiN(CH3)2*": "Si to 3 Si and 2 Ta", "N(CH3)2*": "N to 1 Si and 1 Ta", "Si*": "Si to 3 Si and 1 Ta"}, "along_the_path": {"before": {"eV_against_the_top_on_the_structures_mesh": -0.22, "parting_N5–Si10_Å": 1.98, "bonded": "N to 1 Si; Si to 3 Si and 2 Ta"}, "top": {"eV_against_the_top_on_the_structures_mesh": 0.0, "parting_N5–Si10_Å": 2.82, "bonded": "N to 1 Si; Si to 3 Si and 2 Ta"}, "after": {"eV_against_the_top_on_the_structures_mesh": -0.27, "parting_N5–Si10_Å": 3.72, "bonded": "N to 1 Si and 1 Ta; Si to 3 Si and 2 Ta"}}, "at_the_top": {"bonds_to_the_slab_Å": {"N5–Si(s)": [1.78], "Si10–Si(s)": [2.56, 2.62, 2.74], "Si10–Ta(s)": [2.74, 2.75]}, "own_bonds_Å": {"C1–N5": 1.46, "N5–C6": 1.46}, "bader_charge_e": -0.79, "bader_charges_e": {"C1": 0.33, "N5": -1.39, "C6": 0.32, "Si10": -0.11}, "work_function_eV": {"clean": 4.94, "with_it": 4.59}, "d_band_centre_of_the_bonded_atoms_when_clean_eV": 0.59, "largest_move_of_a_slab_atom_Å": 0.23, "wavenumbers_cm-1": "55i 78 110 116 139 166 190 196 255 265 297 521 930 1032 1062 1107 1136 1224 1384 1406 1412 1424 1428 1448 2882 2888 2941 2949 2991 3017", "structure_Å": "C1 0.00 0.00 2.19; H2 -0.40 -1.02 2.37; H3 0.12 0.50 3.17; H4 -0.74 0.56 1.61; N5 1.29 -0.03 1.51; C6 2.34 -0.58 2.36; H7 2.38 0.00 3.30; H8 3.31 -0.52 1.86; H9 2.15 -1.64 2.62; Si10 2.29 2.43 0.57; Si(s) 1.42 -0.03 -0.27; Ta(s) 0.65 2.16 -1.60; Ta(s) 3.72 0.95 -1.26; Si(s) 1.49 4.55 -0.62; Si(s) 4.52 3.40 -0.43"}}, "run_times": ["a search for a fragment's poses with the learned potential PET-MAD (97 atoms): 524 s on 16 vCPUs (AMD EPYC).", "a search for a step's saddles with the learned potential PET-MAD (97 atoms): 906 s on 16 vCPUs (Intel Xeon).", "rev-vdW-DF2 search for a saddle and its ends in our DFT code, with the learned potential PET-MAD choosing the steps (97 atoms): 753 s on 16 vCPUs (AMD EPYC).", "rev-vdW-DF2 relaxation of a slab in our DFT code (87 atoms): 36 s on 16 vCPUs (AMD EPYC).", "rev-vdW-DF2 single point on a slab in our DFT code, with a search for lower electronic states, 3 runs (87 to 97 atoms): 24 to 372 s each on 16 vCPUs (AMD EPYC).", "r²SCAN+rVV10 single point on a slab in our DFT code, with a search for lower electronic states, 2 runs (87 to 97 atoms): 135 to 259 s each on 16 vCPUs (AMD EPYC).", "optB88-vdW single point on a slab in our DFT code, with a search for lower electronic states, 2 runs (87 to 97 atoms): 43 to 247 s each on 16 vCPUs (AMD EPYC, Intel Xeon).", "RPBE single point on a slab in our DFT code, with a search for lower electronic states, 2 runs (87 to 97 atoms): 48 to 81 s each on 16 vCPUs (AMD EPYC, Intel Xeon).", "searches for saddles and their ends with a learned potential, and not DFT (97 atoms): 41 s on one shared H100.", "rev-vdW-DF2 force constants of an adsorbate by finite differences in our DFT code, 2 runs (97 atoms): 706 to 1,108 s each on 16 vCPUs (AMD EPYC, Intel Xeon)."]}